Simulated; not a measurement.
{"formula": "MgRhZn2", "space_group": "P4/mmm", "property": "Bader charges", "method": {"name": "r²SCAN, with Bader's analysis of the density", "program": "our DFT code", "known_error": "In our tests on over 100 crystals, our DFT code's and VASP's mean charges of an element differed by 0.01 e in the median, and by about 0.3 e at most, in perchlorates, where our DFT code's match a calculation with all the electrons."}, "notes": ["A Bader charge is not an oxidation state: in a salt it's usually smaller, and in an alloy it also counts how the atoms share the space.", "Our own script averages the atoms' charges, and gives any maximum of the density on a bond between two like atoms of a non-metal or metalloid to those atoms.", "Electrons between the atoms, as in an electride, count as an atom's unless the density has a maximum there."], "caution": "The crystal's structure or ground state is in some doubt; see the notes after the results.", "structure": {"cell": {"a": 3.837, "c": 3.898}, "sites": [["Mg", "1a", 0, 0, 0], ["Rh", "1c", 0.5, 0.5, 0], ["Zn", "2e", 0, 0.5, 0.5]], "relaxed_in": "r²SCAN", "starting_structure": "a calculated one from the Alexandria database"}, "values": {"mean_charges_e": {"Mg": 1.59, "Rh": -1.18, "Zn": -0.2}, "mean_basin_volumes_Å3": {"Mg": 5.2, "Rh": 21.4, "Zn": 15.4}}, "ground_state": {"method": "r²SCAN", "program": "our DFT code", "energy_above_hull_meV_per_atom": 55, "magnetic_order": "none"}, "notes_on_the_results": {"notes": ["The remaining notes are on the crystal's structure and ground state.", "Another structure of this formula, one from Alexandria in space group I4/mmm, lies 37 meV per atom below the crystal."]}, "run_times": {"this_property": ["Our DFT code, r²SCAN single point with Bader charges (4 atoms, 3,456 k-points): 25 s on 4 vCPUs (Intel Xeon)."]}}